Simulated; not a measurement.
{"formula": "BiGa2CrO6", "space_group": "C2/c", "property": "refractive index and optical absorption", "method": {"name": "r²SCAN+U by independent particles, moved to HSE06's gap, without excitons, local fields, phonons or spin–orbit coupling", "program": "dft", "known_error": "We have no test on magnets, and in our tests on 54 other crystals with direct gaps over 1.2 eV, it missed the refractive index measured below the gap by 3% on average."}, "notes": ["In a magnet one shift for all transitions is crude, and those within an ion's own shell, which colour many such crystals, are missing. If p, d or f levels of Bi form a band edge, spin–orbit coupling mixes them, which can brighten a weak or forbidden transition, though not one that parity forbids, and can shrink the spread between polarisations.", "Spin–orbit coupling, which is left out, narrows the band gap by an estimated 0.09 eV, and may move the onsets by as much.", "The onsets share the error of HSE06's gap. In our tests on 44 magnetic insulators of 3d metals, HSE06 missed the measured gap, mostly an edge of absorption, by 0.7 eV on average, and was usually too wide.", "Coordinates of k are in the reciprocal axes of the conventional cell.", "The remaining notes are on the crystal's structure and ground state.", "In our tests on oxides, the gap in r²SCAN with a U missed measured ones by 0.5 eV on average, and was about as often too wide as too narrow.", "r²SCAN+U can choose the wrong magnetic order, or give one to a crystal that really has none."], "structure": {"cell": {"a": 9.449, "b": 9.845, "c": 5.391, "beta": 96.79}, "sites": [["Bi", "4e", 0, 0.1133, 0.25], ["Ga", "8f", 0.1855, 0.4068, 0.3105], ["Cr", "4e", 0, 0.7082, 0.25], ["O", "8f", 0.102, 0.2788, 0.0914], ["O", "8f", 0.1254, 0.1439, 0.6371], ["O", "8f", 0.1405, 0.4311, 0.6374]], "relaxed_in": "r²SCAN+U (U = 1 eV on Cr)", "starting_structure": "a calculated one from the Alexandria database"}, "values": {"refractive_index_at_long_wavelengths": 2.08, "electronic_permittivity": 4.35, "refractive_index_at_589_nm": 2.15, "refractive_index_at_589_nm_by_polarisation": {"at 9° from a": 2.08, "along b": 2.16, "nearly perpendicular to the ab plane": 2.2}, "birefringence_at_long_wavelengths": 0.111, "birefringence_at_589_nm": 0.117, "abbe_number": 23, "onset_of_direct_absorption_at_1_per_μm_eV": 3.74, "onset_above_band_gap_eV": 0.05, "onset_of_direct_absorption_at_10_per_μm_eV": 4.78, "direct_absorption_at_589_nm_per_μm": 0, "efficiency_of_an_ideal_solar_cell_0.5_μm_thick_by_direct_absorption_percent": 0.4}, "ground_state": {"method": "r²SCAN+U", "program": "dft", "energy_above_hull_meV_per_atom": 99, "magnetic_order": "antiferromagnetic"}, "notes_on_the_results": {"notes": ["Every transition is moved up by 1.01 eV, which makes the least direct gap 3.74 eV, as in HSE06. The band gap in HSE06 is 3.70 eV, and without phonons nothing is absorbed between the two.", "The transition across r²SCAN+U's least direct gap, at a point near k = (0.39, 0.39, 0.14), is weak: its Kane energy 2|p|²/m is 0.16 eV, as a mean over polarisations. The first transition at that point whose mean Kane energy is 1 eV or more lies 2.52 eV higher.", "Some polarisation reaches 1 per μm at 3.74 eV, and at 3.84 eV all of them do, a spread of 0.10 eV. The first polarisation lies at 28° from a and the last at 10° from c, 79° apart.", "Up to 11 eV, the mean ε₂, smoothed by 0.1 eV, has a peak of 5.8 at 7.2 eV."]}, "run_times": {"this_property": ["HSE06 single point with band energies (20 atoms, 36 k-points, bands at 6 k-points, spin-polarised): 79 s on 16 vCPUs (AMD EPYC).", "r²SCAN+U single point with independent-particle optics (20 atoms, 160 k-points, 80-point k-mesh for the optics, 157 bands, k·p interpolation between the k-points, spin-polarised): 86 s on 16 vCPUs (AMD EPYC).", "r²SCAN+U single point with independent-particle optics (20 atoms, 160 k-points, 1 k-point for the optics, 41 empty bands, spin-polarised): 83 s on 16 vCPUs (AMD EPYC).", "Together these used 66 vCPU-minutes."]}}